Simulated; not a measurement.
{"formula": "La3Au4Ge4", "space_group": "Immm", "property": "surface energy and work function", "of": {"face": "(1 2 1)", "termination": "Au, with Ge at 0.16 Å beneath it as cut"}, "method": {"name": "r²SCAN on a slab", "program": "dft", "known_error": "In our r²SCAN tests, work functions were 0.2 eV too low on average and up to 0.7 (37 faces of 16 crystals), and five elements' mean surface energies within 21% of measurement; compounds' are untested."}, "notes": ["The surface stress is rough: in our test on one face of a metal, it went from 0.8 to 1.9 N/m with the mesh and the thickness.", "The cut breaks 11.3 La–Au (3.19 to 3.61 Å), 9.1 La–Ge (3.20 to 3.27 Å), 6.8 Au–Ge (2.78 to 2.83 Å), 2.3 Au–Au (2.78 Å) and 1.1 Ge–Ge (2.55 Å) bonds per nm², for the two new faces together.", "The slab is bare and stoichiometric. A learned potential (PET-OMat) chose its cut and starting positions, from which r²SCAN relaxed it, with its middle held. A reconstruction may have been missed, and no other thickness was tried.", "The values leave out spin–orbit coupling."], "caution": "The crystal's structure or ground state is in some doubt; see the notes after the results.", "values": {"surface_energy_J_per_m2": 0.86, "work_function_eV": 3.73, "tensile_surface_stress_averaged_over_directions_N_per_m": 0.7, "outer_atoms_move_out_from_slab_middle_A": {"Au": -0.2}}, "structure": {"cell": {"a": 4.539, "b": 7.157, "c": 14.991}, "sites": [["La", "2a", 0, 0, 0], ["La", "4j", 0.5, 0, 0.3682], ["Au", "8l", 0, 0.3056, 0.3372], ["Ge", "4h", 0, 0.1784, 0.5], ["Ge", "4i", 0, 0, 0.2173]], "relaxed_in": "r²SCAN", "starting_structure": "a guess, made by putting other elements into a known structure and scaling its cell", "slab": {"atoms": 44, "thickness_A": 11.0, "surface_cell": {"a": 8.61, "b": 10.74, "gamma": 107.6}}}, "ground_state": {"method": "r²SCAN", "program": "dft", "energy_above_hull_meV_per_atom": 41, "magnetic_order": "none"}, "notes_on_the_results": {"notes": ["The remaining notes are on the crystal's structure and ground state.", "The crystal lies 41 meV per atom above another structure of this formula, one from Alexandria in space group C2/m."]}, "run_times": {"this_property": ["The learned potential PET-OMat, first guess at the structure, which DFT may not use (11 atoms): 11 s on 4 vCPUs (AMD EPYC).", "The learned potential PET-OMat, screening and relaxations of candidate slabs, 3 runs (at most 112 atoms): from 64 s (1 face) to 5.6 min (13 faces) on 16 vCPUs, summing to 10 min.", "r²SCAN relaxation in a fixed cell, 4 runs (cell with vacuum): from 6.5 min (22 atoms, 48 k-points, 4 steps) to 23 min (55 atoms, 18 k-points, 8 steps) on 16 vCPUs (AMD EPYC), summing to 70 min.", "r²SCAN single point, 8 runs: from 86 s (11 atoms, 864 k-points) to 9.3 min (55 atoms, 32 k-points, cell with vacuum) on 16 vCPUs, summing to 33 min.", "Together these used 30 vCPU-hours.", "These runs were for 4 cuts of its faces together."]}}